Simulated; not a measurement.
{"material": "amorphous Ge₂₃Se₄₂Te₃₅", "nominal_atomic_percent": {"Ge": 23.0, "Se": 42.0, "Te": 35.0}, "how_its_cells_were_made": "A learned potential (a NEP) cooled 6 melts of about 100 atoms (starting temperature 1200 K) at 0.7 K/ps, under 0.3 GPa, and another, PET-MAD, annealed them. VASP, in r²SCAN+rVV10 without spin, then relaxed each glass's atoms and volume at 0 K. The melts were cooled under a load, which was chosen to bring six trial glasses near their measured densities. So fast a quench leaves more disorder than a real glass has, and the composition may really crystallise or unmix.", "cell": "Number 4 of 6. One cell's values scatter about the glass's.", "atoms_in_the_cell": {"Ge": 23, "Se": 42, "Te": 35}, "structure": {"method": "A learned potential's quench, last relaxed in r²SCAN+rVV10 by our DFT code.", "cubic_cell_side_angstrom": 14.868, "positions_angstrom": {"Ge": [[3.58, 7.86, 14.04], [12.82, 0.34, 0.04], [13.95, 12.8, 4.85], [8.66, 9.26, 4.75], [5.43, 4.95, 14.36], [4.83, 13.48, 0.25], [2.87, 9.71, 6.55], [11.58, 10.91, 5.55], [11.42, 6.66, 13.8], [2.97, 6.3, 2.11], [7.55, 11.65, 2.24], [12.96, 11.19, 10.94], [11.05, 2.44, 2.23], [8.82, 5.04, 12.91], [13.31, 5.08, 8.23], [12.8, 7.6, 10.65], [10.51, 12.45, 0.16], [5.75, 10.3, 10.51], [1.84, 14.21, 4.49], [14.66, 13.54, 12.08], [1.4, 7.8, 4.74], [3.39, 9.6, 10.81], [5.15, 7.53, 8.68]], "Se": [[4.05, 3.73, 12.78], [7.63, 4.1, 14.77], [6.3, 13.24, 13.19], [14.27, 5.75, 10.27], [0.19, 14.38, 6.25], [2.45, 9.92, 4.26], [2.51, 13.38, 0.05], [14.38, 1.66, 1.15], [3.22, 7.35, 10.04], [3.68, 8.47, 1.46], [6.96, 8.31, 10.02], [11.6, 13.1, 4.59], [3.78, 13.08, 5.18], [2.88, 9.89, 13.1], [4.61, 4.63, 1.7], [1.36, 7.98, 7.14], [13.77, 9.44, 9.54], [10.62, 1.3, 0.21], [10.67, 10.12, 0.54], [13.84, 13.15, 9.86], [5.21, 11.8, 1.88], [13.91, 10.66, 5.9], [5.69, 14.09, 9.91], [9.23, 7.39, 13.2], [8.83, 13.5, 1.51], [8.73, 8.8, 7.09], [10.17, 13.13, 12.74], [3.03, 6.1, 4.45], [1.91, 11.13, 9.92], [0.48, 12.99, 2.94], [5.78, 7.14, 13.5], [13.13, 8.05, 12.96], [9.21, 2.51, 3.7], [5.17, 9.16, 6.91], [12.64, 13.07, 1.02], [13.27, 0.56, 12.62], [14.35, 7.42, 3.5], [14.09, 11.44, 13.02], [7.72, 11.45, 4.61], [10.93, 9.19, 4.07], [10.63, 7.12, 9.92], [11.9, 6.85, 1.24]], "Te": [[0.58, 6.12, 1.09], [5.83, 0.97, 0.94], [9.02, 14.84, 6.37], [1.88, 0.16, 9.42], [6.85, 10.78, 12.81], [7.87, 1.82, 11.52], [10.36, 5.02, 2.3], [10.37, 11.0, 11.42], [7.3, 7.33, 3.66], [5.03, 0.8, 7.9], [2.77, 12.16, 7.59], [10.78, 1.73, 9.77], [13.18, 1.63, 3.46], [1.29, 2.7, 10.16], [2.0, 5.88, 13.44], [7.72, 5.78, 5.91], [5.77, 12.03, 8.42], [0.11, 4.53, 6.29], [10.18, 14.1, 8.77], [12.97, 2.43, 8.16], [6.34, 0.42, 3.6], [7.61, 4.39, 10.71], [11.29, 4.23, 12.96], [4.59, 2.19, 4.86], [5.26, 1.43, 12.55], [8.24, 9.5, 0.92], [2.38, 1.64, 3.38], [7.45, 2.0, 7.32], [5.47, 5.26, 7.45], [2.46, 4.07, 8.16], [10.1, 10.9, 7.71], [12.51, 5.16, 4.74], [11.4, 6.64, 7.41], [2.32, 14.28, 12.26], [11.05, 2.79, 5.75]]}}, "density": {"method": "The volume that VASP's r²SCAN+rVV10 gave after the learned potential's quench.", "known_error": "It was about 4% under the measured density in 32 chalcogenide glasses and films.", "g_per_cm3": 4.78}, "thermal_conductivity": {"method": "Calculated by the harmonic theory of Allen and Feldman, in r²SCAN+rVV10 without spin, by our plane-wave PAW DFT code. That relaxed the cell's atoms again at its volume, to 0.003 eV/Å, and found its force constants by perturbation theory, at 300 eV and Γ. They were interpolated to 4×4×4 wavevectors. The long-ranged forces of the Born charges are left out in this cell, where the filled and empty levels at that k-point, which may be a defect's, lie within 0.5 eV, and the levels there are smeared by 0.05 eV. A mode's diffusivity sums its couplings to the others by the heat flux, and we gave that sum's delta function a Gaussian's standard deviation of 0.33 meV, which is four spacings of the lower half of the modes. The modes have Bose–Einstein statistics, and the structure is frozen at every temperature. Anharmonicity, the long free paths of sound waves, any electrons' heat and a film's interfaces are left out.", "known_error": "It usually reads low, and it failed its check on changes. For about 35 chalcogenide glasses and films at room temperature, it gave a median of about 0.75 of the measured value, and 0.6 to 1.15 for eight in ten. Most bulk selenides read about 0.7, as did Ge₂Sb₂Te₅, the best-measured film, while one laboratory's films and two Te-rich glasses mostly read high. It followed the changes among bulk Ge–Ga–Se glasses, but among like tellurides it did worse than assuming none. Other temperatures are unchecked, and many such glasses soften or crystallise below 600 K.", "at_300_k_w_per_m_k": 0.119, "along_x_y_and_z_at_300_k_w_per_m_k": [0.111, 0.103, 0.143], "by_temperature_w_per_m_k": {"100 K": 0.111, "150 K": 0.116, "200 K": 0.118, "250 K": 0.119, "300 K": 0.119, "400 K": 0.12, "500 K": 0.12, "600 K": 0.12}}, "run_times": ["r²SCAN+rVV10 relaxation, perturbation theory and Allen–Feldman sums in our DFT code (100 atoms): 2,940 s on 16 vCPUs (AMD EPYC)."]}